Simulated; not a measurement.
{"formula": "CsCeCuS3", "space_group": "Cmcm", "property": "phonon spectrum", "method": {"name": "harmonic phonons by finite displacements in r²SCAN+rVV10", "program": "The DFT code for the forces and phonopy 4.13 for the interpolation, with our own scripts for the force constants and sums", "known_error": "In our tests of r²SCAN on insulators without moments, the highest optical frequency at Γ, without any longitudinal shift, was typically 1.3% from the measured one (91 crystals) and the entropy at 298 K 1.2% (62), with nine in ten within about 6 and 4%, but one soft polar mode was 30% too low."}, "notes": ["The force constants are from frozen waves at 6 distinct wavevectors, on a superlattice that is at least 8 Å across.", "The LO–TO splitting is from Born charges and ε∞ found by perturbation theory with r²SCAN.", "The optical frequencies at Γ are without the shift of the longitudinal modes.", "On a superlattice under 10 Å across the displacements may be off by 5% or more, since it has few of the long waves on which they rest.", "The sums over the modes are given whether or not the crystal survives to each temperature, and leave out anharmonicity and thermal expansion.", "An instability between the calculated wavevectors could be missed, as could a weak one to a uniform strain.", "The Debye temperature is that of a Debye spectrum with the same mean frequency, and can lie far from the usual one, which rests on the sound waves.", "The dispersion's lines are in the reciprocal axes of the conventional cell, and run from Γ up to the wave that doubles the primitive cell. A point with * is interpolated, which is least sure for the lowest branches, and can make a real mode imaginary. At ζ = 0 the longitudinal modes have their shift for that direction. On a superlattice under 10 Å across, a low mode with * can be off by half or more, as one was in our test of HfVGe.", "Wavevectors q are in the reciprocal axes of the conventional cell. After ≡ comes the shortest equivalent one.", "The remaining notes are on the crystal's structure and ground state.", "r²SCAN leaves the 4f electron of trivalent Ce at the Fermi level, which can make an insulator a metal. A partly filled 4f shell has several states in r²SCAN, and a calculation can end in one that is up to 0.1 eV per atom above the lowest.", "r²SCAN+rVV10 puts Cu's and Ag's filled d levels too high, so such a compound's gap is typically 0.6 to 1.1 eV too narrow, and can close."], "caution": "The crystal's structure or ground state is in some doubt; see the notes after the results.", "values": {"has_imaginary_modes": false, "highest_frequency_cm-1": 333, "optical_frequencies_at_gamma_cm-1": [50, 50, 57, 62, 63, 74, 77, 86, 88, 88, 99, 100, 115, 133, 150, 193, 199, 209, 212, 213, 220, 221, 229, 233, 240, 245, 253, 267, 271, 274, 282, 289, 328], "highest_longitudinal_frequency_at_gamma_cm-1": 333, "frequencies_at_zone_boundary_cm-1": {"q = (0, 0, 1/2)": [29, 29, 36, 36, 52, 52, 65, 65, 86, 86, 89, 89, 94, 94, 96, 96, 143, 143, 196, 196, 211, 211, 220, 220, 225, 225, 235, 235, 250, 250, 273, 273, 278, 278, 331, 331], "q = (1, 0, 0) ≡ (0, 1, 0)": [30, 36, 36, 47, 52, 53, 55, 65, 74, 75, 84, 85, 86, 99, 100, 114, 133, 153, 193, 199, 209, 213, 213, 220, 221, 228, 234, 238, 251, 251, 267, 271, 283, 291, 295, 328], "q = (1, 0, 1/2) ≡ (0, 1, 1/2)": [37, 37, 51, 51, 55, 55, 62, 62, 70, 70, 91, 91, 95, 95, 96, 96, 144, 144, 196, 196, 211, 211, 220, 220, 222, 222, 236, 236, 250, 250, 267, 267, 286, 286, 326, 326], "q = (1/2, 1/2, 0)": [47, 47, 61, 68, 68, 75, 77, 81, 91, 92, 95, 103, 106, 108, 113, 147, 150, 151, 211, 212, 213, 217, 222, 226, 230, 233, 236, 241, 249, 266, 268, 270, 272, 277, 278, 323], "q = (1/2, 1/2, 1/2)": [47, 47, 66, 66, 70, 70, 82, 82, 91, 91, 101, 101, 110, 110, 129, 129, 150, 150, 209, 209, 218, 218, 223, 223, 228, 228, 242, 242, 251, 251, 267, 267, 272, 272, 311, 311]}, "dispersion_cm-1": {"(ζ, 0, 0)": {"ζ = 0": [0, 0, 0, 50, 50, 57, 62, 64, 74, 77, 86, 88, 88, 99, 100, 115, 133, 150, 193, 209, 209, 212, 213, 220, 229, 233, 240, 245, 253, 267, 271, 274, 282, 287, 289, 328], "ζ = 1/2*": [46, 47, 63, 67, 68, 74, 76, 81, 91, 92, 95, 103, 106, 108, 113, 148, 150, 151, 211, 212, 213, 217, 222, 226, 230, 233, 236, 241, 249, 266, 268, 270, 272, 277, 278, 323], "ζ = 1": [30, 36, 36, 47, 52, 53, 55, 65, 74, 75, 84, 85, 86, 99, 100, 114, 133, 153, 193, 199, 209, 213, 213, 220, 221, 228, 234, 238, 251, 251, 267, 271, 283, 291, 295, 328]}, "(0, ζ, 0)": {"ζ = 0": [0, 0, 0, 50, 50, 57, 62, 63, 74, 77, 86, 88, 99, 99, 104, 115, 133, 150, 193, 199, 209, 212, 213, 220, 221, 229, 233, 243, 245, 253, 267, 271, 282, 289, 297, 328], "ζ = 1/2*": [19, 22, 34, 43, 51, 53, 59, 63, 74, 81, 83, 85, 96, 99, 100, 114, 133, 152, 193, 199, 209, 212, 213, 220, 221, 228, 234, 239, 248, 253, 267, 270, 283, 290, 296, 328], "ζ = 1": [30, 36, 36, 47, 52, 53, 55, 65, 74, 75, 84, 85, 86, 99, 100, 114, 133, 153, 193, 199, 209, 213, 213, 220, 221, 228, 234, 238, 251, 251, 267, 271, 283, 291, 295, 328]}, "(0, 0, ζ)": {"ζ = 0": [0, 0, 0, 50, 50, 57, 62, 63, 74, 78, 86, 88, 88, 99, 100, 115, 142, 150, 193, 199, 209, 212, 213, 220, 221, 229, 240, 245, 245, 253, 271, 273, 274, 282, 328, 333], "ζ = 1/4*": [14, 20, 34, 46, 47, 56, 63, 67, 70, 82, 88, 89, 90, 98, 98, 110, 142, 147, 194, 198, 210, 212, 216, 220, 221, 230, 237, 240, 249, 252, 272, 273, 275, 281, 329, 333], "ζ = 1/2": [29, 29, 36, 36, 52, 52, 65, 65, 86, 86, 89, 89, 94, 94, 96, 96, 143, 143, 196, 196, 211, 211, 220, 220, 225, 225, 235, 235, 250, 250, 273, 273, 278, 278, 331, 331]}}, "density_of_states": {"bin_width_cm-1": 20, "percent_of_modes": [0, 2, 9, 11, 13, 6, 4, 4, 0, 1, 12, 12, 7, 11, 2, 2, 2]}, "mean_frequency_cm-1": 166, "mean_frequency_by_element_cm-1": {"Cs": 62, "Ce": 133, "Cu": 124, "S": 227}, "debye_temperature_of_the_mean_frequency_K": 319, "widest_gap_cm-1": 40, "branch_groups": [{"branches": 18, "range_cm-1": [0, 153], "kinetic_energy_percent": {"Cs": 33, "Cu": 27, "Ce": 26, "S": 13}}, {"branches": 18, "range_cm-1": [193, 333], "kinetic_energy_percent": {"S": 87}}], "zero_point_energy_meV_per_atom": 31.0, "vibrational_free_energy_meV_per_atom": {"50 K": 30, "100 K": 25, "200 K": 4, "298 K": -28, "600 K": -168, "1000 K": -413}, "vibrational_entropy_J_per_K_mol_atoms": {"50 K": 5.1, "100 K": 13.3, "200 K": 26.5, "298 K": 35.5, "600 K": 52.4, "1000 K": 65.0}, "isochoric_heat_capacity_J_per_K_mol_atoms": {"50 K": 8.3, "100 K": 15.7, "200 K": 21.7, "298 K": 23.4, "600 K": 24.5, "1000 K": 24.8}, "isochoric_specific_heat_at_298_K_J_per_g_K": 0.324, "mean_on_site_force_constant_N_per_m": {"Cs": 33, "Ce": 185, "Cu": 72, "S": 104}, "rms_displacement_along_one_axis_at_298_K_Å": {"Cs": 0.135, "Ce": 0.087, "Cu": 0.116, "S": 0.099}, "rms_displacement_along_one_axis_at_0_K_Å": {"Cs": 0.047, "Ce": 0.035, "Cu": 0.051, "S": 0.052}, "rms_displacement_by_axis_at_298_K_Å": {"Cs": {"a": 0.123, "b": 0.12, "c": 0.159}, "Ce": {"a": 0.073, "b": 0.108, "c": 0.075}, "Cu": {"a": 0.119, "b": 0.129, "c": 0.096}, "S": {"a": 0.095, "b": 0.107, "c": 0.095}}}, "structure": {"cell": {"a": 4.023, "b": 15.088, "c": 10.41}, "sites": [["Cs", "4c", 0, 0.2606, 0.25], ["Ce", "4a", 0, 0, 0], ["Cu", "4c", 0, 0.5351, 0.25], ["S", "4c", 0, 0.9488, 0.25], ["S", "8f", 0, 0.3852, 0.5625]], "relaxed_in": "r²SCAN+rVV10", "starting_structure": "a calculated one from the Materials Project"}, "ground_state": {"method": "r²SCAN+rVV10", "program": "dft", "energy_above_hull_meV_per_atom": 0, "magnetic_order": "none"}, "notes_on_the_results": {"notes": ["The zone's boundary is listed only where a wave doubles the cell. The softest mode there has 37% of its kinetic energy on Cs, 29% on Ce, 21% on S and 13% on Cu, and moves the atoms mostly along b. Cs moves furthest.", "The remaining notes are on the crystal's structure and ground state.", "Its Ce comes out tetravalent, with no moment, which is doubtful in a compound without N, O, F or Cl: in our tests Ce was trivalent in all 30 such compounds that had a gap and a measured structure, though most of their formulas ask for that. So the real crystal, if it exists, may have moments on Ce, and then a narrower gap or none, whatever the method's usual error."]}, "run_times": {"this_property": ["r²SCAN+rVV10 single point, 56 runs: from 13 s (12 atoms, 192 k-points) to 56 s (24 atoms, 96 k-points) on 16 vCPUs (AMD EPYC), summing to 38 min.", "r²SCAN DFPT permittivity and Born charges with their ground state (12 atoms, 80 k-points, 80-point k-mesh for the field's response in a reduced basis, 336-point k-mesh for the sum of the electric susceptibility): 4.2 min on 16 vCPUs (AMD EPYC).", "phonopy, phonon spectrum and thermal properties from given force constants (12 atoms): 4 s on 4 vCPUs (AMD EPYC).", "phonopy, phonon density of states from given force constants (12 atoms): 3 s on 4 vCPUs (AMD EPYC).", "phonopy, phonon dispersion from given force constants (12 atoms): 2 s on 4 vCPUs (AMD EPYC).", "Together these used 11 vCPU-hours."]}}